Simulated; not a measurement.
{"formula": "K2PdP2", "space_group": "Cmcm", "property": "orbital make-up of the electronic states", "method": {"name": "r²SCAN+rVV10, with Löwdin's projections of the states", "program": "our DFT code", "known_error": "In our tests on 61 crystals, our DFT code and VASP agreed within 0.05 eV on a centre and 1 point on a share nine times in ten, but another choice of orbitals often changes a share by 10 to 60% of itself, and typically moves a centre by 0.1 eV, or by 0.3 for an early metal's d and 0.7 for a metal's p."}, "notes": ["Our DFT code projects the states on free atoms' orbitals, made orthogonal by Löwdin's method, and our own script averages over energy, so counts and shares are approximate.", "A shell's centre is the mean energy of the middle 80% of its filled states, over all its element's atoms, and its marks are the means around their 10% and 90% points. Its count includes its share of the bonds, so a formally empty shell has one too.", "Energies are from the valence-band top, and states are counted down to −12 eV, or −17 for K 3p and P 3p. A shell may have gaps between its marks, so its centre is a mean and needn't be a level. Weight in a distant band can pull a mark far out, and the centre too.", "The shares of the highest filled and the lowest empty state are means over any states that are degenerate with them. Those within 0.3 eV can differ, since a flatter band nearby can outweigh that state.", "The rest of the states lies in shells that aren't named, such as most elements' outer s, or in no orbital, as between the atoms. Most metals' empty p shells aren't projected on, so their neighbours' counts and shares take in part of that weight."], "caution": "The crystal's structure or ground state is in some doubt; see the notes after the results.", "values": {"filled_shells": {"K 3p": {"electrons_per_atom": 6.0, "centre_eV": -14.88, "lower_mark_eV": -15.2, "upper_mark_eV": -14.7}, "Pd 4d": {"electrons_per_atom": 9.2, "centre_eV": -2.87, "lower_mark_eV": -4.8, "upper_mark_eV": -1.2}, "P 3p": {"electrons_per_atom": 3.9, "centre_eV": -2.91, "lower_mark_eV": -6.5, "upper_mark_eV": -0.7}}, "shares_within_0.3_eV_of_the_valence_band_top_percent": {"Pd 4d": 60, "P 3p": 32, "the rest": 8}, "shares_within_0.3_eV_of_the_conduction_band_bottom_percent": {"P 3p": 68, "Pd 4d": 14, "the rest": 18}, "shares_of_the_highest_filled_state_percent": {"Pd 4d": 68, "P 3p": 26, "the rest": 6}, "shares_of_the_lowest_empty_state_percent": {"P 3p": 72, "Pd 4d": 9, "the rest": 18}}, "structure": {"cell": {"a": 6.281, "b": 14.015, "c": 5.838}, "sites": [["K", "4c", 0, 0.2098, 0.25], ["K", "4c", 0, 0.5797, 0.25], ["Pd", "4a", 0, 0, 0], ["P", "8g", 0.1726, 0.8876, 0.25]], "relaxed_in": "r²SCAN+rVV10", "starting_structure": "a calculated one from the Materials Project"}, "ground_state": {"method": "r²SCAN+rVV10", "program": "our DFT code", "energy_above_hull_meV_per_atom": 0, "magnetic_order": "none"}, "notes_on_the_results": {"notes": ["The highest energy at which K 3p holds most of the states is −14.62 eV, and the next band begins 1.35 eV above that.", "The remaining notes are on the crystal's structure and ground state.", "At its size, the gap in r²SCAN+rVV10 is typically 20 to 40% too narrow, by our tests, and can be under half the real one."]}, "run_times": {"this_property": ["Our DFT code, r²SCAN+rVV10 single point with density of states (10 atoms, 5×5×5 k-mesh, 10×10×10 k-mesh for the density of states): 18 s on 16 vCPUs (AMD EPYC)."]}}